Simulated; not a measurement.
{"formula": "ZrGe0.5Si0.5O4", "space_group": "I4_1/a", "property": "random alloy", "of": {"alloy": "ZrGe1-xSixO4", "x": 0.5}, "method": {"name": "r²SCAN on a special quasirandom cell of 120 atoms, at 0 K and without the entropy of mixing; the gap is HSE06's without spin–orbit coupling, self-consistent on one k-point, plus what a dense mesh adds in the end members, and with degenerate band edges averaged", "program": "The DFT code, and icet 4.0 for the arrangement", "known_error": "In our tests on crystals other than halides to which it gave 4 to 6 eV, HSE06 missed 14 measured band gaps by 0.4 eV on average, nearly always too narrow, and 28 edges of absorption by as much, either way; in 15 alloys, mostly of tetrahedral semiconductors, its bowing was 0.2 eV off on average."}, "notes": ["A point with no name holds a band edge of an end member, and in the alloy may lie on a valley's slope.", "In our tests two codes' mixing energies differed by up to 1.3 meV per atom, which here would be 0.03 eV in the interaction parameter.", "The distances are means over each shared site's 4 nearest atoms.", "Our list of phases has no other structure of this formula, so none was compared.", "Coordinates of k are in the reciprocal axes of the conventional cell."], "values": {"band_gap_eV": 5.88, "band_gap_with_spin_orbit_eV": 5.88, "gap_type": "indirect", "valence_top_at": "Γ", "conduction_bottom_at": "near k = (0.55, 0.13, 0.02)", "least_direct_gap_eV": 6.11, "gaps_to_the_conduction_edge_at_other_points_eV": {"near k = (0.39, 0.39, 0.89)": 6.02, "near k = (0, 0, 0.64)": 6.13}, "bowing_at_this_x_eV": 0.23, "end_members_gaps_in_this_structure_eV": {"ZrGeO4": 5.78, "ZrSiO4": 5.98}, "mixing_energy_meV_per_atom": 4.3, "interaction_parameter_eV_per_shared_site": 0.102, "formation_energy_eV_per_atom": -3.073, "density_g_per_cm3": 5.59, "volume_Å3_per_atom": 10.17, "volume_above_vegards_law_percent": 0.1, "mean_nearest_neighbour_distances_Å": {"Ge–O": 1.76, "Si–O": 1.66}}, "structure": {"origin_choice": 2, "cell": {"a": 4.806, "c": 10.569}, "sites": [["Zr", "4a", 0, 0.25, 0.125], [{"Ge": 0.5, "Si": 0.5}, "4b", 0, 0.25, 0.625], ["O", "16f", 0.1645, 0.0127, 0.2957]], "relaxed_in": "r²SCAN", "starting_structure": "one between the relaxed ZrGeO4 and ZrSiO4, both begun in the structure of ZrGeO4, which is a measured one from the Crystallography Open Database"}, "ground_state": {"method": "r²SCAN", "program": "dft", "energy_above_hull_meV_per_atom": 39}, "notes_on_the_results": {"notes": ["The bowing is of the gap from Γ to near k = (0.55, 0.13, 0.02), which is 5.78 eV in ZrGeO4 and 6.09 in ZrSiO4.", "Among measured and predicted phases the hull is of ZrGeO4 (I4_1/a) and ZrSiO4 (I4_1/amd), and lies 35 meV per atom below the end members in this structure, from which the mixing energy is taken.", "The structure is the supercell's average, in ZrGeO4's symmetry, and the atoms lie up to 0.09 Å from its sites. A learned potential took the relaxation's first steps, and DFT finished it.", "The formation energy is relative to ω-Zr (lower in r²SCAN than its usual form), diamond Ge, diamond Si and O₂ molecules."]}, "run_times": {"this_property": ["r²SCAN single point, 6 runs (12 atoms): from 7 s (75 k-points, spin-polarised) to 12 s (288 k-points) on 4 vCPUs, summing to 57 s.", "r²SCAN relaxation, 2 runs (12 atoms, 75 k-points, 5 steps): 7 to 9 s each on 4 vCPUs.", "r²SCAN relaxation (120 atoms, 2×2×2 k-mesh, 4 steps): 58 s on 16 vCPUs (AMD EPYC).", "r²SCAN single point with band energies, 7 runs (12 atoms): from 5 s (10 k-points, bands at 4 k-points) to 21 s (75 k-points, bands at 81 k-points) on 4 vCPUs, summing to 67 s.", "r²SCAN single point with band energies (120 atoms, 1 k-point, bands at 10 k-points): 54 s on 16 vCPUs (AMD EPYC).", "The learned potential PET-MAD, first guess at the structure, which DFT may not use (12 atoms): 16 s on 4 vCPUs (AMD EPYC).", "The learned potential PET-MAD, relaxations of the shaken end members, with the choice of their supercell (120 atoms): 34 s on 4 vCPUs (Intel Xeon).", "HSE06 single point with band energies, 4 runs (12 atoms, bands at 4 k-points): from 12 s (4×4×4 k-mesh) to 19 s (10 k-points) on 16 vCPUs (AMD EPYC), summing to 62 s.", "icet and the learned potential PET-MAD, search for a special quasirandom structure, and its relaxation to start DFT from (120 atoms): 43 s on 4 vCPUs (Intel Xeon).", "r²SCAN+SOC single point with band energies, 2 runs (12 atoms, 10 k-points, bands at 4 k-points): 9 to 10 s each on 4 vCPUs (AMD EPYC).", "HSE06 single point with unfolded bands (120 atoms, 1 k-point, bands at 4 k-points): 21 min on 16 vCPUs (AMD EPYC).", "Together these used 6.7 vCPU-hours.", "Its runs, timed or not, include those on its pure end members."]}}